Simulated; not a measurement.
{"formula": "CuZn2SbSe4", "space_group": "I-42m", "property": "Mössbauer parameters", "of": {"nucleus": "121Sb"}, "method": {"name": "r²SCAN+rVV10", "program": "dft", "known_error": "In our tests its isomer shifts missed 16 measured ones by 0.5 mm/s on average, and its quadrupole couplings missed 83 measured ones of various elements, three of them Sb's, by 10% in the median."}, "notes": ["The parameters are for atoms at rest. Velocities are for the γ ray of 37.13 keV. The coupling is eQVzz, for the ground level's tabulated quadrupole moment Q of −543 mb (Stone, IAEA, INDC(NDS)-0833, 2021).", "The isomer shift is against InSb, from the density at the nucleus by a straight line that is fitted to the measured shifts of 16 sites. In our tests that line put InSb itself at +0.47 mm/s, and not at zero. How well it ranks similar crystals hasn't been tested.", "Spin–orbit coupling is left out, which can move the gradients at and beside Sb. In our tests it moved some heavy elements' by next to nothing, and Bi's in Bi₂Se₃ by over half.", "The remaining notes are on the crystal's structure and ground state.", "r²SCAN+rVV10 puts Cu's and Ag's filled d levels too high, so such a compound's gap is typically 0.6 to 1.1 eV too narrow, and can close."], "structure": {"cell": {"a": 5.808, "c": 11.644}, "sites": [["Cu", "2a", 0, 0, 0], ["Zn", "4d", 0, 0.5, 0.25], ["Sb", "2b", 0, 0, 0.5], ["Se", "8i", 0.2212, 0.2212, 0.1343]], "relaxed_in": "r²SCAN+rVV10", "starting_structure": "a calculated one from the Alexandria database"}, "values": {"sites": {"Sb": {"isomer_shift_mm_per_s": -8.02, "quadrupole_coupling_mm_per_s": 2.35, "Vzz_1e21_V_per_m2": -5.37, "asymmetry": 0, "Vzz_axis": "along c"}}}, "ground_state": {"method": "r²SCAN+rVV10", "program": "dft", "energy_above_hull_meV_per_atom": 135, "magnetic_order": "none"}, "notes_on_the_results": {"notes": ["By Löwdin's projections, Sb's valence shell holds 1.97 s and 2.46 p electrons, of which the p orbital along the axis of Vzz holds 0.87 electrons, and the two across it 0.79 each on average. These counts move charge from anions to cations, so they compare only between sites with like neighbours, and to about 0.03 electron. In our tests an imbalance of under 0.2 electron followed the gradient poorly. In a few test crystals an s electron was worth about −19 mm/s of shift, and a p electron +1."]}, "run_times": {"this_property": ["r²SCAN+rVV10 single point with electric field gradients (8 atoms, 200 k-points): 25 s on 4 vCPUs (AMD EPYC).", "r²SCAN+rVV10 single point (8 atoms, 200 k-points): 32 s on 4 vCPUs (AMD EPYC).", "Together these used 3.8 vCPU-minutes."]}}